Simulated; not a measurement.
{"formula": "C12H16Cl2N2O", "space_group": "P-1", "property": "relaxed structure and formation energy", "method": {"name": "r²SCAN+rVV10", "program": "dft", "known_error": "On molecular and organic crystals with hydrogen in our tests, none with a Hubbard U, it put 14 formation energies 0.1 eV per atom below their measured enthalpies, and made volumes 5% too small, on average. Its competing phases and elements may have used any of our builds. Put on one zero, their energies agreed within 0.13 meV per atom in nine of ten, but about one magnetic run in fifty ended in another state."}, "notes": ["The hull is built from a list of measured and predicted phases of these elements, in the same method. Most of those were relaxed by a learned potential and then loosely by DFT, which in a few left the potential's cell as it was.", "The formation energy leaves out zero-point energy, which matters with so much hydrogen, and in our tests those of compounds rich in N–H bonds lay 0.06 to 0.19 eV per atom below their measured enthalpies.", "The cohesive energy is relative to free atoms, and not to free molecules.", "An organic compound can lie far above the hull and still keep, since its bonds change only over high barriers.", "The groups are judged by their atoms' distances, and leave out bonds to metals.", "A label such as C1 counts that element's sites, in the structure's order.", "The formation energy is relative to graphite, H₂ molecules, O₂ molecules, N₂ molecules and Cl₂ molecules.", "Our list of phases has no other structure of this formula, so none was compared.", "In a crystal of molecules, the gap in r²SCAN+rVV10 was typically 35 to 45% narrower than by G₀W₀ in our tests."], "structure": {"cell": {"a": 7.243, "b": 7.846, "c": 12.697, "alpha": 78.85, "beta": 73.88, "gamma": 68.7}, "sites": [["C", "2i", 0.0713, 0.2639, 0.4967], ["C", "2i", 0.1017, 0.2526, 0.6799], ["C", "2i", 0.1044, 0.7834, 0.462], ["C", "2i", 0.1449, 0.8262, 0.1652], ["C", "2i", 0.1682, 0.9968, 0.1261], ["C", "2i", 0.1742, 0.8127, 0.35], ["C", "2i", 0.1786, 0.2811, 0.5677], ["C", "2i", 0.1881, 0.4993, 0.1356], ["C", "2i", 0.1991, 0.688, 0.0967], ["C", "2i", 0.2492, 0.0296, 0.0153], ["C", "2i", 0.2791, 0.7322, 0.9863], ["C", "2i", 0.3743, 0.3206, 0.5271], ["H", "2i", 0.0304, 0.5005, 0.1603], ["H", "2i", 0.1281, 0.2839, 0.4083], ["H", "2i", 0.1198, 0.1014, 0.1818], ["H", "2i", 0.1763, 0.2631, 0.7405], ["H", "2i", 0.1853, 0.7956, 0.5186], ["H", "2i", 0.2285, 0.6394, 0.7356], ["H", "2i", 0.2603, 0.4389, 0.2053], ["H", "2i", 0.2668, 0.4123, 0.0686], ["H", "2i", 0.2815, 0.815, 0.695], ["H", "2i", 0.2742, 0.1575, 0.975], ["H", "2i", 0.3097, 0.8498, 0.3109], ["H", "2i", 0.3281, 0.6346, 0.9255], ["H", "2i", 0.3721, 0.9175, 0.8649], ["H", "2i", 0.3835, 0.3969, 0.4455], ["H", "2i", 0.3952, 0.395, 0.5848], ["H", "2i", 0.4988, 0.1895, 0.5202], ["O", "2i", 0.1768, 0.7622, 0.6978], ["N", "2i", 0.0706, 0.7921, 0.2819], ["N", "2i", 0.302, 0.8966, 0.9499], ["Cl", "2i", 0.362, 0.3822, 0.8301], ["Cl", "2i", 0.4831, 0.0895, 0.2871]], "relaxed_in": "r²SCAN+rVV10", "before_relaxation": {"source": "a measured one from the Crystallography Open Database", "space_group": "P-1", "cell": {"a": 7.306, "b": 7.97, "c": 12.713, "alpha": 78.99, "beta": 74.27, "gamma": 70.08}, "sites": [["C", "2i", 0.0714, 0.2593, 0.4985], ["C", "2i", 0.1024, 0.2507, 0.6816], ["C", "2i", 0.1038, 0.7842, 0.4605], ["C", "2i", 0.1455, 0.8238, 0.163], ["C", "2i", 0.1682, 0.9917, 0.1224], ["C", "2i", 0.175, 0.8108, 0.3485], ["C", "2i", 0.1784, 0.2774, 0.5693], ["C", "2i", 0.1882, 0.5, 0.1384], ["C", "2i", 0.1998, 0.6863, 0.0973], ["C", "2i", 0.2505, 0.0222, 0.0121], ["C", "2i", 0.2805, 0.728, 0.9867], ["C", "2i", 0.373, 0.3179, 0.5288], ["H", "2i", 0.048, 0.5025, 0.1598], ["H", "2i", 0.1199, 0.2771, 0.4212], ["H", "2i", 0.128, 0.0834, 0.1695], ["H", "2i", 0.1715, 0.2623, 0.7319], ["H", "2i", 0.1755, 0.7958, 0.5094], ["H", "2i", 0.229, 0.646, 0.731], ["H", "2i", 0.2491, 0.4543, 0.2022], ["H", "2i", 0.2599, 0.4214, 0.08], ["H", "2i", 0.263, 0.8, 0.698], ["H", "2i", 0.2689, 0.1353, 0.9815], ["H", "2i", 0.295, 0.8417, 0.3195], ["H", "2i", 0.3194, 0.6399, 0.9374], ["H", "2i", 0.36, 0.903, 0.883], ["H", "2i", 0.3744, 0.3911, 0.4574], ["H", "2i", 0.3889, 0.3839, 0.5816], ["H", "2i", 0.483, 0.2054, 0.5208], ["O", "2i", 0.1764, 0.7577, 0.7027], ["N", "2i", 0.0707, 0.792, 0.2804], ["N", "2i", 0.3042, 0.8889, 0.9487], ["Cl", "2i", 0.3609, 0.3784, 0.8333], ["Cl", "2i", 0.4803, 0.0894, 0.2859]]}}, "values": {"formation_energy_eV_per_atom": -0.224, "energy_above_hull_meV_per_atom": 188, "cohesive_energy_eV_per_atom": 4.62, "band_gap_eV": 2.47, "gap_is_direct": true, "least_direct_gap_eV": 2.47, "density_g_per_cm3": 1.42, "volume_Å3_per_atom": 9.73, "magnetic_order": "none", "covalent_groups_of_non_metals_per_formula_unit": {"C12H14N2": 1, "H2O": 1}, "dimensions_of_bonding": 0, "is_polar": false, "nearest_neighbours_Å": {"H–O": 0.98, "H–N": 1.07, "C–H": 1.08, "C–N": 1.34, "C–C": 1.37, "H–Cl": 1.92}, "neighbours": {"C1, C3 and C5": "1 H at 1.08 Å and 2 C at 1.37 to 1.40 Å (C–C–C 118 to 121°)", "C2, C6, C10 and C11": "1 H at 1.08 to 1.09 Å, 1 N at 1.34 to 1.36 Å and 1 C at 1.37 to 1.39 Å (N–C–C 119 to 121°)", "C4": "2 C at 1.39 and 1.40 Å and 1 N at 1.44 Å", "C7 and C9": "3 C at 1.38 to 1.49 Å", "C8 and C12": "3 H at 1.09 Å and 1 C at 1.49 Å", "H1, H2, H3, H4, H5, H7, H8, H10, H11, H12, H14, H15 and H16": "1 C at 1.08 to 1.09 Å", "H6 and H9": "1 O at 0.98 Å, facing 1 Cl at 2.17 to 2.18 Å (O–H···Cl 171 to 173°)", "H13": "1 N at 1.07 Å, facing 1 Cl at 1.92 Å (N–H···Cl 170°)", "O": "2 H at 0.98 Å (102° apart)", "N1": "3 C (1 at 1.35, 1 at 1.36 and 1 at 1.44 Å)", "N2": "1 H at 1.07 Å and 2 C at 1.34 Å (C–N–C 123°)", "Cl1": "1 H at 2.18 Å", "Cl2": "1 H at 1.92 Å"}, "lowest_mixture_of_other_formulas": [{"formula": "NH4Cl", "space_group": "P-43m", "share_of_atoms": 0.364, "formation_energy_eV_per_atom": -0.706, "structure_is_from": "the Materials Project"}, {"formula": "C", "share_of_atoms": 0.318}, {"formula": "CH4", "space_group": "I-43m", "share_of_atoms": 0.227, "formation_energy_eV_per_atom": -0.258, "structure_is_from": "the Materials Project"}, {"formula": "H2O", "space_group": "R-3", "share_of_atoms": 0.091, "formation_energy_eV_per_atom": -1.067, "structure_is_from": "the Materials Project"}], "energy_above_that_mixture_meV_per_atom": 188}, "measured": ["Measured at 105 K: a = 7.306 Å, b = 7.970 Å, c = 12.713 Å, α = 78.99°, β = 74.27° and γ = 70.08° (Sciortino and Kepert, Acta Crystallographica E, 2006; COD 2208434). The relaxed volume is 3.5% smaller. In the measured cell, the relaxed fractional coordinates put every atom but H within 0.08 Å of its measured place, and every H within 0.25 Å. A measured place of H is often rough, above all where it was found with X-rays, which hardly see H and put it too near the atom that it is bonded to."], "notes_on_the_results": {"notes": ["DFT reaches this structure both by itself and after a learned potential has taken the relaxation's first steps. No distortion of lower symmetry was looked for, except any that an order of spins or orbitals brings, so the crystal may be unstable against one.", "The strongest bonds, judged by their lengths, form separate C₁₂H₁₄N₂ and H₂O groups and single Cl atoms, and the shortest contact between those is H–Cl at 1.92 Å. Between atoms other than H it is N–Cl at 2.98 Å.", "No moments survive from a start with parallel spins.", "The band gap is direct, at the zone-boundary point k = (0.5, 0.5, 0.5). Here k is in the reciprocal axes of the conventional cell."]}, "run_times": {"relaxation_and_ground_state": ["The learned potential PET-MAD, first guess at the structure, which DFT may not use (66 atoms): 36 s on 4 vCPUs (AMD EPYC).", "r²SCAN+rVV10 single point, 2 runs (66 atoms, 18 k-points, spin-polarised): 11 to 13 s each on 16 vCPUs (AMD EPYC).", "r²SCAN+rVV10 relaxation, 3 runs (66 atoms): from 12 s (12 k-points, 10 steps) to 28 s (18 k-points, 14 steps) on 16 vCPUs (AMD EPYC), summing to 65 s.", "r²SCAN+rVV10 single point with band energies, 3 runs (66 atoms, 18 k-points): from 10 s (bands at 15 k-points) to 31 s (bands at 96 k-points) on 16 vCPUs (AMD EPYC), summing to 54 s.", "Together these used 41 vCPU-minutes."]}}